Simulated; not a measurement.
{"formula": "Rb3Pm2ErO6", "space_group": "C2/m", "property": "relaxed structure and formation energy", "method": {"name": "r²SCAN", "program": "our DFT code", "known_error": "On compounds of trivalent lanthanides with 4f in the core in our tests, it missed measured volumes by 1.5% and five formation enthalpies by 0.1 eV per atom on average. Its competing phases and elements may have used any of our builds. Put on one zero, their energies agreed within 0.13 meV per atom in nine of ten, but about one magnetic run in fifty ended in another state."}, "notes": ["A learned potential took the relaxation's first steps, and DFT finished it. No distortion of lower symmetry was looked for, except any that an order of spins or orbitals brings, so the crystal may be unstable against one.", "The hull is built from a list of measured and predicted phases of these elements, in the same method. Most of those were relaxed by a learned potential and then loosely by DFT, which in a few left the potential's cell as it was.", "The density takes Pm's mass number as 145.", "A label such as Rb1 counts that element's sites, in the structure's order.", "The formation energy is relative to bcc Rb, double hcp Pm, hcp Er (taken without spin, though weak 5d moments would lower that metal by about 20 meV per atom in r²SCAN with 4f frozen) and O₂ molecules.", "Our list of phases has no other structure of this formula, so none was compared.", "Pm and Er are calculated as trivalent, with their 4f electrons held in the core, so those moments and levels are left out. Their PAW files are pslibrary's, regenerated with an added f projector that was set by agreement with VASP.", "Holding 4f in the core leaves false steps in formation energy from one lanthanide to the next. In our tests against measurement, and relative to La₂O₃, the sesquioxides in plain r²SCAN are bound too weakly by 0.4 eV for each Pr, 0.25 for Nd and 0.1 for Sm, and too strongly by up to 0.1 for Tb to Er and 0.2 for Tm. Gd's and Lu's, with 4f in the valence, are 0.15 and 0.2 too weak on that scale. The steps are smaller in alloys. The energy above the hull mostly cancels these steps. A frozen 4f shell overstates the lanthanides' contraction. In our r²SCAN tests against measured cells, insulators' volumes were typically 2% too large with Pr or Nd and 1 to 2% too small with Dy to Tm, against 0.5% too large with Y, La or Lu.", "Promethium has no stable isotope, so this crystal is radioactive.", "The gap in r²SCAN is usually too narrow, but the 4f levels that are left out, above all Pr's and Tb's, can really lie inside a wide gap, and make the real one narrower still."], "structure": {"cell": {"a": 6.155, "b": 10.66, "c": 6.846, "beta": 107.43}, "sites": [["Rb", "2a", 0, 0, 0], ["Rb", "4g", 0, 0.3345, 0], ["Pm", "4h", 0, 0.1667, 0.5], ["Er", "2d", 0, 0.5, 0.5], ["O", "4i", 0.238, 0, 0.6787], ["O", "8j", 0.2203, 0.3392, 0.6786]], "relaxed_in": "r²SCAN", "before_relaxation": {"source": "a calculated one from the Alexandria database", "space_group": "C2/m", "cell": {"a": 6.205, "b": 10.749, "c": 6.901, "beta": 107.43}, "sites": [["Rb", "2a", 0, 0, 0], ["Rb", "4g", 0, 0.3344, 0], ["Pm", "4h", 0, 0.1667, 0.5], ["Er", "2d", 0, 0.5, 0.5], ["O", "4i", 0.2362, 0, 0.6776], ["O", "8j", 0.2206, 0.3386, 0.6775]]}}, "values": {"formation_energy_eV_per_atom": -2.883, "energy_above_hull_meV_per_atom": 6, "band_gap_eV": 3.94, "gap_is_direct": false, "least_direct_gap_eV": 4.0, "density_g_per_cm3": 6.27, "volume_Å3_per_atom": 17.86, "magnetic_order_without_4f_moments": "none", "dimensions_of_bonding": 3, "is_polar": false, "nearest_neighbours_Å": {"Er–O": 2.3, "Pm–O": 2.39, "Rb–O": 2.9}, "neighbours": {"Rb1": "6 O (4 at 2.91 and 2 at 2.99 Å)", "Rb2": "6 O (2 at 2.90, 2 at 2.91 and 2 at 2.99 Å)", "Pm": "6 O at 2.39 Å [PmO₆ octahedron, angles 79 to 98°]", "Er": "6 O at 2.30 Å [ErO₆ octahedron, angles 84 to 96°]", "O1": "1 Er at 2.30 Å, 2 Pm at 2.39 Å and 3 Rb (2 at 2.90 and 1 at 2.99 Å)", "O2": "1 Er at 2.30 Å, 2 Pm at 2.39 Å and 3 Rb (2 at 2.91 and 1 at 2.99 Å)"}, "shortest_distances_of_other_pairs_Å": {"Rb–Rb": 3.53, "Pm–Pm": 3.55, "Pm–Er": 3.55, "Rb–Er": 3.85, "Rb–Pm": 3.86}, "lowest_mixture_of_other_formulas": [{"formula": "RbPmO2", "space_group": "R-3m", "share_of_atoms": 0.667, "formation_energy_eV_per_atom": -2.827, "structure_is_by_analogy": true}, {"formula": "RbErO2", "space_group": "R-3m", "share_of_atoms": 0.333, "formation_energy_eV_per_atom": -3.013, "structure_is_from": "the Materials Project"}], "energy_above_that_mixture_meV_per_atom": 6}, "notes_on_the_results": {"notes": ["Through its 6 O, Pm shares edges with 3 Pm and 3 Er. Through its 6 O, Er shares edges with 6 Pm. That count leaves out Rb.", "No moments survive from a start with parallel spins.", "The band gap is indirect, from Γ to the zone-boundary point k = (0, 1, 0). The least direct gap lies at the zone-boundary point k = (0.5, 0.5, −0.5). Here k is in the reciprocal axes of the conventional cell."]}, "run_times": {"relaxation_and_ground_state": ["The learned potential PET-OMat, first guess at the structure, which DFT may not use (12 atoms): 6 s on 4 vCPUs (Intel Xeon).", "Our DFT code, r²SCAN single point, 2 runs (12 atoms): 7 s (45 k-points, spin-polarised) and 9 s (180 k-points) on 4 vCPUs (AMD EPYC).", "Our DFT code, r²SCAN relaxation (12 atoms, 45 k-points, 6 steps): 8 s on 4 vCPUs (AMD EPYC).", "Our DFT code, r²SCAN single point with band energies (12 atoms, 45 k-points, bands at 97 k-points): 28 s on 16 vCPUs (Intel Xeon).", "Our DFT code, r²SCAN single point with band energies, 2 runs (12 atoms, 45 k-points): 8 s (bands at 59 k-points) and 8 s (bands at 45 k-points) on 4 vCPUs (AMD EPYC).", "Together these used 11 vCPU-minutes."]}}